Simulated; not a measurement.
{"formula": "TaNb8", "space_group": "I4/mmm", "property": "Bader charges", "method": {"name": "r²SCAN, with Bader's analysis of the density", "program": "our DFT code", "known_error": "In our tests on over 100 crystals, our DFT code's and VASP's mean charges of an element differed by 0.01 e in the median, and by about 0.3 e at most, in perchlorates, where our DFT code's match a calculation with all the electrons."}, "notes": ["A Bader charge is not an oxidation state: in a salt it's usually smaller, and in an alloy it also counts how the atoms share the space.", "Our own script averages the atoms' charges, and gives any maximum of the density on a bond between two like atoms of a non-metal or metalloid to those atoms.", "Electrons between the atoms, as in an electride, count as an atom's unless the density has a maximum there.", "The values leave out spin–orbit coupling."], "values": {"mean_charges_e": {"Ta": -0.15, "Nb": 0.02}, "mean_basin_volumes_Å3": {"Ta": 19.2, "Nb": 17.9}}, "structure": {"cell": {"a": 9.916, "c": 3.303}, "sites": [["Ta", "2a", 0, 0, 0], ["Nb", "8h", 0.3329, 0.3329, 0], ["Nb", "8i", 0.3324, 0, 0]], "relaxed_in": "r²SCAN", "starting_structure": "a calculated one from the Open Quantum Materials Database"}, "ground_state": {"method": "r²SCAN", "program": "our DFT code", "energy_above_hull_meV_per_atom": 1, "magnetic_order": "none"}, "run_times": {"this_property": ["Our DFT code, r²SCAN single point with Bader charges (9 atoms, 648 k-points): 26 s on 4 vCPUs (AMD EPYC)."]}}